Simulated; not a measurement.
{"formula": "Sc5Ir4Ga", "space_group": "P4/mmm", "property": "optical response and colour of a metal", "method": {"name": "r²SCAN", "program": "dft", "known_error": "In our tests on 21 metals, its reflectance near 633 nm missed the measured one by 4 percentage points in the median, but by 19 to 28 in copper, TiN and AuAl₂, and in an earlier test by 38 in VN."}, "notes": ["The spectrum is that of independent particles, without local fields or spin–orbit coupling. The free electrons' damping isn't calculated, but taken as 0.1 eV. The transitions between bands are smeared by 0.1 eV, and their lifetimes, which would smooth peaks and dips, are left out.", "A reflectance is a flat surface's at normal incidence, and the colour is that of its mirror reflection in daylight. They and ε are means over polarisations. The film is free-standing and has that mean ε, and the sunlight is AM1.5G. The sphere is far smaller than the wavelength, and a value for a range is a mean over photon energy. The dip is the lowest clear local minimum from 390 to 750 nm, and its place is only rough.", "The lowest plasmon is taken as the first energy at which ε₁ rises through zero with an ε₂ under 2, or under 5 if that zero is sharp. The strongest peak of energy loss can lie far higher. Over 8 eV ε₁ often grazes zero, so the plasmon can be many eV wide, and another zero could have counted. Its energy hasn't been tested against measurement."], "structure": {"cell": {"a": 3.221, "c": 16.361}, "sites": [["Sc", "1a", 0, 0, 0], ["Sc", "2g", 0, 0, 0.1966], ["Sc", "2g", 0, 0, 0.3927], ["Ir", "2h", 0.5, 0.5, 0.0986], ["Ir", "2h", 0.5, 0.5, 0.2972], ["Ga", "1d", 0.5, 0.5, 0.5]], "relaxed_in": "r²SCAN", "starting_structure": "a calculated one from the Alexandria database"}, "values": {"unscreened_plasma_energy_of_free_electrons_eV": 3.5, "least_unscreened_plasma_energy_over_polarisations_eV": 3.36, "polarisation_of_plasmon_and_onset": "along c", "lowest_plasmon_eV": 12.83, "interband_onset_eV": null, "reflectance_percent": {"450 nm": 39, "550 nm": 51, "633 nm": 61, "650 nm": 63}, "permittivity_at_633_nm": {"ε1": -7.7, "ε2": 16}, "dip_in_reflectance": {"wavelength_nm": 400, "reflectance_percent": 35}, "interband_ε2": {"0.5 eV": 61, "0.75 eV": 56, "1 eV": 58, "1.25 eV": 42, "1.5 eV": 29, "2 eV": 15, "3 eV": 9.0, "5 eV": 18}, "plasmonic_quality_−ε1/ε2_at_633_nm": 0.49, "colour_CIELAB": {"L*": 77, "a*": 4, "b*": 14, "C*": 15}, "sunlight_absorbed_by_an_opaque_piece_percent": 41, "daylight_through_a_10_nm_film_percent": 34, "width_of_hyperbolic_range_eV": 0.0, "absorption_of_a_small_sphere_in_water_um2_per_um3": {"400 to 700 nm": 20, "700 to 1350 nm": 4.2}, "mean_interband_ε2_from_800_to_2500_nm": 49}, "ground_state": {"method": "r²SCAN", "program": "dft", "energy_above_hull_meV_per_atom": 3, "magnetic_order": "none"}, "notes_on_the_results": {"notes": ["The free electrons' plasma energy is 3.50 eV (3.4 across c and 3.8 along c). The plasmon is given for light polarised along c, where the crystal conducts best. That polarisation's ε₁ first rises through zero at 0.59 eV, but with an ε₂ of 66 that is too damped to count as a plasmon. The lowest zero that is sharp, or has little loss, is the plasmon at 12.83 eV.", "Up to 8 eV, the mean ε₂ of the transitions between bands has a local peak of 19 at 4.6 eV. For light polarised along c, the ε₂ of the transitions between bands is already over 1 at 0.3 eV, the lowest energy that is looked at, so no onset is given. A clear window, in which it stays under 1 just above the plasmon, is looked for only where the plasmon lies under 5 eV.", "At 633 nm, depending on the polarisation, it reflects 60% across c and 64% along c, a contrast of 4 points.", "Between 0.5 and 5 eV, a small sphere of it in water absorbs with its most prominent peak at 2.48 eV, where its cross-section for each volume is 24 μm² per μm³ and ε is −1.6 + 9.3i for the polarisation that absorbs most. By 5 eV that cross-section has risen further, to 30. The sphere's plasmon needs ε₁ near −3.5 and a small ε₂.", "From 0.91 eV to 1.16 eV, ε₁ is negative for one polarisation and positive for another, and that is the widest of several such stretches. But to count as hyperbolic it has to be larger in size than ε₂ in both, and no such range is 0.05 eV wide. Within that stretch it comes nearest at 0.97 eV, where ε is −9.0 + 63i across c and 8.3 + 57i along c."]}, "run_times": {"this_property": ["r²SCAN single point with independent-particle optics (10 atoms, 392 k-points, 167 bands, k·p interpolation between the k-points): 76 s on 4 vCPUs (AMD EPYC)."]}}